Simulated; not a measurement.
{"formula": "Sr5Au2Sn", "space_group": "I4/mcm", "property": "magnetic ground state among collinear orders", "method": {"name": "r²SCAN", "program": "dft", "known_error": "On metals with no moment on V to Ni or in an f shell in our tests, it told rightly whether a magnet has a net moment or is an antiferromagnet in 4 of 7, gave moments to 7 of 18 that have no magnetic order, and made weak magnets' moments several times too large. Its competing phases and elements may have used any of our builds. Put on one zero, their energies agreed within 0.13 meV per atom in nine of ten, but about one magnetic run in fifty ended in another state."}, "notes": ["The values with spin–orbit coupling rest on a further run, with no atom moved and the spins started along c. All the others leave it out."], "caution": "Some of these results are doubtful; see the notes after them.", "structure": {"cell": {"a": 8.432, "c": 15.631}, "sites": [["Sr", "4c", 0, 0, 0], ["Sr", "16l", 0.1742, 0.6742, 0.1399], ["Au", "8h", 0.3794, 0.8794, 0], ["Sn", "4a", 0, 0, 0.25]], "relaxed_in": "r²SCAN", "starting_structure": "a calculated one from the Alexandria database"}, "values": {"magnetic_order": "ferromagnetic", "kind_of_order_is_decided_in_this_method": false, "net_moment_μB_per_formula_unit": 0.27, "magnetisation_T": 0.011, "spin_polarisation_at_fermi_level_percent": -2, "with_spin_orbit": {"net_spin_moment_μB_per_formula_unit": 0.25}, "without_it_on_the_same_k_points": {"net_spin_moment_μB_per_formula_unit": 0.23}, "list_of_orders": [{"order": "parallel spins", "energy_meV_per_magnetic_atom": 0}, {"order": "no moments", "energy_meV_per_magnetic_atom": 1.7}]}, "ground_state": {"method": "r²SCAN", "program": "dft", "energy_above_hull_meV_per_atom": 21}, "notes_on_the_results": {"notes": ["By their coarse meshes of k-points, the list's energies can be several meV off.", "The polarisation is averaged over about 0.1 eV, and is negative since it favours the minority spin.", "The magnetic order is undecided, since no order with opposed spins was tried. The values are for parallel spins. The moment lies between the atoms. DFT often gives a metal weak moments that the real one lacks, so this one's may not be real.", "This is the lowest state found from two collinear starts. The list's distances and energies, per magnetic atom, are from rougher runs with fewer k-points, on the structure relaxed from parallel spins. With the full k-points, and relaxed only where that promised a gain, the best other state lies 2.1 meV per magnetic atom higher. Most of the moment lies outside the spheres of the atoms that count as magnetic, so these energies aren't couplings between those atoms' spins. The atoms that count as magnetic here are 4/5 of the Sr and all of the Sn."]}}